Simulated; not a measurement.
{"formula": "Rb2CaMgBr6", "space_group": "Fm-3m", "property": "electric field gradients and quadrupole couplings", "method": {"name": "r²SCAN+rVV10", "program": "dft", "known_error": "In our tests on 74 crystals, 83 quadrupole couplings of various elements lay typically 10% from the measured ones, and within 25% four times in five, though small ones can be far off."}, "notes": ["The gradients are for atoms at rest. Vzz is the tensor's principal value of largest size. A coupling is the size of eQVzz/h, for the isotope's tabulated quadrupole moment Q (Stone, IAEA, INDC(NDS)-0833, 2021).", "The remaining notes are on the crystal's structure and ground state.", "The gap of a halide in r²SCAN+rVV10 is typically 25 to 35% too narrow, by our tests."], "structure": {"cell": {"a": 10.905}, "sites": [["Rb", "8c", 0.25, 0.25, 0.25], ["Ca", "4a", 0, 0, 0], ["Mg", "4b", 0.5, 0.5, 0.5], ["Br", "24e", 0.2582, 0, 0]], "relaxed_in": "r²SCAN+rVV10", "starting_structure": "a calculated one from the Alexandria database"}, "values": {"sites": {"Rb": {"Vzz_1e21_V_per_m2": 0.0}, "Ca": {"Vzz_1e21_V_per_m2": 0.0}, "Mg": {"Vzz_1e21_V_per_m2": 0.0}, "Br": {"Vzz_1e21_V_per_m2": 12.3, "asymmetry": 0.0, "Vzz_axis": "along ⟨100⟩ (along its bonds to Ca and Mg)", "isotope": "79Br", "quadrupole_coupling_size_MHz": 91.9, "highest_NQR_line_MHz": 45.9}}}, "ground_state": {"method": "r²SCAN+rVV10", "program": "dft", "energy_above_hull_meV_per_atom": 25, "magnetic_order": "none"}, "notes_on_the_results": {"notes": ["Among the atoms of Br, Vzz lies along 3 different directions.", "By Löwdin's projections, Br's p orbital along the axis of Vzz holds 1.82 electrons, and the two across it 1.93 each on average. These counts move charge from anions to cations, so they compare only between sites with like neighbours, and to about 0.03 electron. In our tests an imbalance of under 0.2 electron followed the gradient poorly."]}, "run_times": {"this_property": ["r²SCAN+rVV10 single point with electric field gradients (10 atoms, 5×5×5 k-mesh): 11 s on 4 vCPUs (Intel Xeon).", "r²SCAN+rVV10 single point (10 atoms, 5×5×5 k-mesh): 13 s on 4 vCPUs (Intel Xeon).", "Together these used 96 vCPU-seconds."]}}